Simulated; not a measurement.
{"material": "amorphous SiO₂/largely crystalline HfO₂ with an oxide layer of 75% Sc and 25% Be", "family": "dipole layers between amorphous silica and largely crystalline hafnia", "design": {"dopant": "Be", "codopant": "Sc", "share": 75}, "added_cations_1e14_per_cm2": {"Be": 1.81, "Sc": 5.44}, "method": "Learned potentials made this structure. NEP89 quenched the two films, and PET-MAD relaxed them, and then, with every mass set to 25 u, melted the middle of the stack at 5000 K, held it at 3200 K for 4.5 ps, cooled it to 1400 K in 9 ps and then to 100 K, and relaxed it. r²SCAN at 500 eV (PAW, Γ point, dipole correction) then relaxed it for up to 12 steps, towards 0.12 eV/Å. Atoms tagged 0 stayed where the potentials put them, and those tagged 2 moved as one body. The undoped stacks' and crystalline oxides' values were calculated beforehand in the DFT code, with the same PAW files. A threshold shift is the vacuum step of a blank, which is the same stack with a layer of HfO₂, less this stack's.", "check_against_measurements": "This method missed its check: for six elements, differences between mean shifts were 0.32 V off, where 0.25 was allowed and predicting no change gives 0.44. That supports a large change's direction, and not its size. The other quantities are unchecked. No measured shift was compared for Be. Measured with Sc alone, in other stacks: −0.05 V for a whole film of its oxide, with fixed charge taken out (Adachi et al., ECS Transactions 11(4), 157, 2007).", "limits": "There is no silicon channel, gate metal or fixed charge, and the layer was put at the interface by hand. The potentials have no explicit long-range electrostatics. PET-MAD's energies favour large dipoles more than r²SCAN's do, so it probably exaggerates differences between layers. The slab's free faces can set its gap. The melt's height is fixed by an assumed volume for each oxide, which the added thickness mostly repeats.", "note": "This is one small glass. Its step scatters from glass to glass by 0.6 to 1.2 V, depending on the layer, so only the mean of many is a prediction. A state's shares are as the DFT code divides it among the atoms, and another division would give other shares.", "zero_of_the_shifts": "The blank only adds HfO₂ to HfO₂, which should shift nothing, yet its vacuum step lies 0.26 ± 0.05 V from that of the stack with no layer, for an unknown cause. So the zero of these shifts is unsure by about that much, and those from the blank were mostly more negative than the measured ones. This layer's mean shift is negative from the blank and positive from the stack with no layer, so the calculation doesn't show which way it moves a threshold.", "threshold_shift_of_all_cells_V": {"mean": -0.103, "standard_error": 0.061, "cells": 128, "mean_from_the_stack_with_no_layer": 0.162}, "r2SCAN": {"vacuum_step_hafnia_less_silica_eV": -1.392, "slab_gap_eV": 4.3, "highest_filled_state_shares": {"O": 0.95, "Si": 0.0, "Hf": 0.03, "Sc": 0.02, "Be": 0.0}, "lowest_empty_state_shares": {"O": 0.38, "Si": 0.0, "Hf": 0.58, "Sc": 0.03, "Be": 0.0}, "threshold_shift_V": 0.221, "largest_force_left_eV_per_angstrom": 0.805, "dopants": {"Be": {"effective_coordination_number": 3.3, "oxygen_bond_angstrom": 1.566, "share_of_its_oxygens_on_Si": 0.0, "share_of_its_oxygens_on_Hf": 1.0}, "Sc": {"effective_coordination_number": 5.26, "oxygen_bond_angstrom": 2.12, "share_of_its_oxygens_on_Si": 0.44, "share_of_its_oxygens_on_Hf": 0.72}}, "Si_O_Si_bridges": 42, "oxygens_on_one_Si": 12, "O_O_bonds": 0}, "structure_from_the_learned_potentials": {"cell_angstrom": [10.5, 10.5, 28.0], "elements": "O O O O O Si Si O O O O O O O Si O O Si O O O Si Si Si Si O O Si O O O Si O Si O O O O O O O Si O O O Si O Si O O Si Si O O Si O Si O O Si Si O O O Si O Si O O Si O Si Hf Hf Hf Hf Hf O O O O Hf O O Hf O Hf Hf Hf O O O O Hf O Hf O O O O O O O O O O O O O O O Hf Hf O Hf O Hf O O O Hf O Hf O O O O Hf O Hf O Hf Hf Hf O O O O O O O O O Hf Sc Be Sc O O O Sc Sc O O O O Sc O O Be Sc O O", "tags": "1110111100111110000111101000101100000110110110000100000100101100011000012121212121222121221112221112222122112112122122121111221111112122122122111111111111111111111", "positions_angstrom": [[5.651, 10.368, 10.789], [2.2, 7.598, 10.171], [2.212, 4.881, 9.875], [6.349, 4.383, 5.572], [6.925, 9.089, 8.888], [4.594, 6.321, 15.217], [2.72, 6.17, 10.775], [5.674, 7.472, 14.546], [3.03, 7.819, 5.924], [0.044, 4.913, 8.302], [10.406, 10.378, 10.178], [7.886, 0.893, 9.637], [10.434, 8.486, 12.306], [6.417, 4.819, 11.422], [4.146, 0.549, 10.811], [4.617, 9.996, 6.093], [5.6, 1.878, 5.578], [1.66, 4.864, 8.359], [2.139, 3.711, 7.326], [9.56, 5.616, 17.058], [6.398, 7.324, 11.93], [5.929, 6.214, 10.797], [2.484, 8.886, 9.262], [7.954, 4.515, 5.836], [6.987, 7.208, 13.449], [3.749, 8.804, 8.273], [10.024, 2.492, 7.258], [2.183, 3.877, 5.706], [6.492, 2.993, 9.634], [4.959, 3.397, 7.652], [1.741, 5.119, 17.215], [7.822, 2.374, 10.306], [3.728, 3.622, 5.276], [8.817, 10.15, 5.972], [9.662, 0.844, 5.241], [1.021, 2.878, 5.11], [1.15, 9.013, 8.271], [8.061, 10.363, 15.799], [6.488, 6.593, 9.302], [2.187, 6.271, 7.764], [7.651, 2.24, 11.93], [4.592, 0.916, 13.893], [5.723, 0.973, 8.051], [9.508, 8.28, 9.635], [2.946, 10.078, 10.303], [6.803, 7.678, 8.123], [1.872, 5.429, 5.297], [10.202, 9.527, 8.755], [5.679, 7.827, 6.954], [4.014, 0.955, 12.363], [5.149, 3.364, 6.024], [10.038, 2.383, 5.63], [9.385, 9.998, 7.474], [8.171, 4.303, 7.452], [5.798, 0.552, 6.469], [4.138, 1.878, 9.862], [9.48, 3.697, 8.2], [8.848, 3.365, 5.09], [8.11, 9.622, 11.364], [4.233, 8.568, 6.759], [7.081, 10.086, 10.102], [9.092, 3.193, 9.698], [7.244, 10.468, 6.089], [8.555, 5.945, 5.32], [9.135, 7.288, 6.039], [4.327, 6.215, 10.687], [5.291, 2.342, 8.815], [8.223, 7.359, 7.398], [0.26, 7.228, 6.217], [1.817, 6.752, 6.252], [8.934, 8.699, 5.238], [9.706, 9.116, 11.044], [0.927, 1.398, 22.474], [4.43, 4.979, 18.516], [3.522, 3.148, 21.389], [0.234, 8.733, 18.907], [8.77, 6.648, 21.366], [3.82, 3.164, 19.289], [2.405, 4.896, 21.093], [4.903, 6.432, 16.833], [7.65, 4.899, 21.081], [2.293, 10.257, 16.314], [4.892, 3.152, 22.862], [7.334, 10.142, 22.899], [6.186, 1.396, 22.485], [7.303, 4.835, 16.302], [3.522, 6.65, 21.386], [5.87, 3.472, 15.89], [8.768, 10.148, 21.365], [2.079, 3.145, 22.91], [4.152, 3.844, 16.799], [1.298, 8.946, 14.997], [0.618, 1.014, 16.465], [6.187, 4.898, 22.482], [10.137, 3.147, 22.841], [0.931, 4.895, 22.476], [2.753, 8.44, 17.25], [4.968, 10.031, 16.969], [3.746, 6.7, 19.254], [4.932, 1.404, 20.903], [4.932, 8.398, 20.902], [7.336, 6.648, 22.896], [2.077, 6.648, 22.902], [6.458, 8.207, 17.932], [7.651, 8.397, 21.078], [10.179, 1.401, 20.884], [3.012, 1.514, 17.271], [8.414, 3.462, 19.244], [10.18, 8.402, 20.886], [5.189, 4.95, 14.541], [8.866, 1.797, 17.436], [6.188, 8.395, 22.48], [7.547, 6.476, 17.486], [7.335, 3.149, 22.898], [0.931, 8.399, 22.473], [6.368, 5.165, 18.698], [3.52, 10.151, 21.385], [4.891, 10.151, 22.857], [7.912, 2.992, 14.698], [2.076, 10.148, 22.906], [6.511, 9.191, 15.899], [9.246, 10.128, 19.243], [10.419, 1.255, 18.634], [9.525, 0.413, 13.91], [10.138, 6.649, 22.84], [4.891, 6.649, 22.862], [10.365, 8.4, 17.002], [4.514, 8.444, 18.429], [0.946, 6.842, 18.824], [1.416, 7.011, 16.468], [0.749, 3.12, 18.5], [0.055, 5.083, 18.686], [8.768, 3.148, 21.366], [9.391, 1.723, 15.456], [2.404, 1.4, 21.091], [10.179, 4.896, 20.888], [3.95, 10.162, 19.314], [2.406, 8.401, 21.092], [4.93, 4.902, 20.903], [1.324, 10.321, 18.628], [10.135, 10.154, 22.839], [7.65, 1.397, 21.087], [8.649, 6.225, 19.26], [4.535, 1.417, 18.484], [1.35, 7.471, 13.417], [7.747, 2.522, 18.164], [6.771, 3.874, 13.03], [7.765, 5.777, 13.674], [0.122, 6.639, 14.799], [3.343, 0.495, 14.805], [1.824, 3.165, 16.722], [9.557, 8.838, 15.13], [5.853, 10.371, 14.107], [7.842, 8.582, 13.736], [8.008, 7.688, 15.993], [2.155, 6.132, 12.261], [9.15, 4.969, 15.196], [3.013, 6.696, 15.007], [5.296, 2.38, 14.215], [7.633, 4.818, 19.506], [7.735, 0.139, 13.204], [6.261, 2.29, 17.679], [0.046, 3.425, 15.432]]}, "structure_after_r2SCAN": {"cell_angstrom": [10.5, 10.5, 28.0], "elements": "O O O O O Si Si O O O O O O O Si O O Si O O O Si Si Si Si O O Si O O O Si O Si O O O O O O O Si O O O Si O Si O O Si Si O O Si O Si O O Si Si O O O Si O Si O O Si O Si Hf Hf Hf Hf Hf O O O O Hf O O Hf O Hf Hf Hf O O O O Hf O Hf O O O O O O O O O O O O O O O Hf Hf O Hf O Hf O O O Hf O Hf O O O O Hf O Hf O Hf Hf Hf O O O O O O O O O Hf Sc Be Sc O O O Sc Sc O O O O Sc O O Be Sc O O", "tags": "1110111100111110000111101000101100000110110110000100000100101100011000012121212121222121221112221112222122112112122122121111221111112122122122111111111111111111111", "positions_angstrom": [[5.55, 10.472, 10.734], [2.33, 7.542, 10.169], [2.203, 4.812, 9.863], [6.349, 4.383, 5.572], [6.881, 9.092, 8.892], [4.395, 6.494, 14.892], [2.758, 6.07, 10.764], [5.497, 7.679, 14.409], [3.03, 7.819, 5.924], [0.044, 4.913, 8.302], [10.348, 10.411, 10.162], [7.827, 0.936, 9.565], [10.222, 8.564, 12.344], [6.819, 4.951, 11.256], [4.024, 0.612, 10.729], [4.617, 9.996, 6.093], [5.6, 1.878, 5.578], [1.66, 4.864, 8.359], [2.139, 3.711, 7.326], [9.251, 5.903, 16.811], [6.206, 7.454, 11.81], [5.96, 6.217, 10.744], [2.485, 8.858, 9.257], [7.954, 4.515, 5.836], [6.797, 7.451, 13.329], [3.749, 8.804, 8.273], [10.024, 2.492, 7.258], [2.183, 3.877, 5.706], [6.369, 2.974, 9.681], [4.959, 3.397, 7.652], [1.608, 5.494, 17.186], [7.754, 2.396, 10.268], [3.728, 3.622, 5.276], [8.817, 10.15, 5.972], [9.662, 0.844, 5.241], [1.021, 2.878, 5.11], [1.15, 9.013, 8.271], [7.463, 11.124, 15.318], [6.426, 6.588, 9.235], [2.187, 6.271, 7.764], [7.54, 2.229, 11.882], [4.378, 1.144, 13.746], [5.723, 0.973, 8.051], [9.492, 8.293, 9.643], [2.865, 10.072, 10.296], [6.803, 7.678, 8.123], [1.872, 5.429, 5.297], [10.202, 9.527, 8.755], [5.679, 7.827, 6.954], [3.832, 1.183, 12.216], [5.149, 3.364, 6.024], [10.038, 2.383, 5.63], [9.385, 9.998, 7.474], [8.171, 4.303, 7.452], [5.798, 0.552, 6.469], [3.991, 1.878, 9.718], [9.48, 3.697, 8.2], [8.848, 3.365, 5.09], [8.003, 9.703, 11.309], [4.233, 8.568, 6.759], [6.988, 10.154, 10.056], [9.044, 3.21, 9.694], [7.244, 10.468, 6.089], [8.555, 5.945, 5.32], [9.135, 7.288, 6.039], [4.367, 5.921, 10.729], [5.223, 2.328, 8.795], [8.223, 7.359, 7.398], [0.26, 7.228, 6.217], [1.817, 6.752, 6.252], [8.934, 8.699, 5.238], [9.576, 9.193, 11.026], [0.472, 1.837, 22.19], [4.015, 5.362, 18.232], [3.067, 3.587, 21.105], [-0.523, 9.066, 18.517], [8.315, 7.087, 21.081], [3.382, 3.586, 19.006], [1.95, 5.336, 20.809], [4.732, 6.39, 16.486], [7.195, 5.338, 20.797], [1.933, 10.542, 16.013], [4.437, 3.591, 22.578], [6.88, 10.581, 22.615], [5.732, 1.836, 22.201], [7.047, 5.02, 16.036], [3.068, 7.089, 21.102], [5.496, 3.777, 15.709], [8.313, 10.587, 21.08], [1.624, 3.585, 22.626], [3.747, 3.981, 16.516], [1.29, 9.19, 14.568], [0.232, 1.149, 16.337], [5.732, 5.337, 22.198], [9.682, 3.587, 22.556], [0.476, 5.334, 22.192], [2.64, 8.827, 16.924], [4.849, 10.585, 16.926], [3.378, 7.118, 18.954], [4.477, 1.843, 20.619], [4.477, 8.837, 20.618], [6.881, 7.087, 22.612], [1.622, 7.087, 22.618], [5.961, 8.423, 17.613], [7.196, 8.836, 20.794], [9.724, 1.84, 20.6], [2.54, 1.735, 17.164], [8.091, 3.94, 18.964], [9.725, 8.841, 20.602], [4.949, 5.136, 14.157], [8.566, 2.253, 17.144], [5.733, 8.834, 22.196], [7.128, 6.753, 17.114], [6.88, 3.588, 22.614], [0.476, 8.838, 22.189], [5.97, 5.509, 18.453], [3.065, 10.59, 21.101], [4.436, 10.59, 22.573], [8.065, 3.419, 14.283], [1.621, 10.588, 22.622], [6.257, 9.636, 15.753], [8.642, 10.587, 18.922], [10.068, 1.606, 18.423], [9.383, 0.467, 13.802], [9.683, 7.088, 22.556], [4.436, 7.089, 22.578], [10.337, 8.886, 16.516], [4.166, 8.912, 18.315], [0.491, 7.298, 18.487], [1.264, 7.358, 16.33], [0.378, 3.476, 18.306], [-0.302, 5.439, 18.455], [8.313, 3.588, 21.082], [9.206, 1.961, 15.232], [1.949, 1.839, 20.806], [9.724, 5.335, 20.604], [3.5, 10.619, 19.078], [1.951, 8.841, 20.808], [4.475, 5.342, 20.619], [0.773, 10.489, 18.626], [9.68, 10.593, 22.555], [7.196, 1.836, 20.803], [8.213, 6.695, 18.947], [4.185, 1.813, 18.233], [1.355, 7.533, 13.257], [7.45, 2.987, 17.877], [6.72, 4.014, 12.927], [7.666, 6.118, 13.624], [0.016, 6.882, 14.643], [3.086, 0.978, 14.684], [1.6, 3.518, 16.599], [9.551, 8.961, 14.587], [5.45, 10.422, 13.905], [7.61, 8.83, 13.629], [7.874, 8.29, 16.023], [2.126, 6.072, 12.217], [9.037, 5.156, 14.965], [2.83, 6.932, 14.781], [5.311, 2.503, 14.063], [7.247, 5.26, 19.228], [7.482, 0.374, 13.167], [5.951, 2.726, 17.494], [-0.009, 3.667, 15.316]]}, "run_times": ["melt and quench of 2 cells with the learned potential PET-MAD, 64 runs (163 atoms): 2,626 to 5,977 s each on 4 vCPUs (AMD EPYC, Intel Xeon).", "r²SCAN relaxation, 128 runs (163 atoms): 97 to 1,027 s each on 16 vCPUs (AMD EPYC, Intel Xeon).", "HSE06 single point, 4 runs (163 atoms): 608 to 987 s each on 16 vCPUs (AMD EPYC, Intel Xeon)."]}